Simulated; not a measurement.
{"formula": "CaCO3", "space_group": "P-1", "property": "surface energy and band edges", "of": {"face": "(-1 1 1)", "termination": "2 O, with O at 0.21 Å beneath it as cut"}, "method": {"name": "r²SCAN on a slab, with HSE06 for the band edges that are marked so", "program": "dft", "known_error": "In our tests on ten faces, ionisation energies were on average 0.4 eV off in HSE06 and 0.8 in r²SCAN, and up to 1.1 and 1.7 too low (MgO), and seven faces' affinities 0.3 and 0.4 eV off on average, and up to 0.9 and 1.2; the surface energy is untested."}, "notes": ["The band edges are the crystal's own, and leave out the face's states in the gap.", "The cut breaks 9.7 Ca–O (2.38 to 2.40 Å) bonds per nm², for the two new faces together.", "The slab is bare and stoichiometric. A learned potential (PET-OMat) chose its cut and starting positions, from which r²SCAN relaxed it, with its middle held. A reconstruction may have been missed.", "The remaining notes are on the crystal's structure and ground state.", "The gap in r²SCAN is typically 20 to 30% too narrow, by our tests."], "values": {"surface_energy_J_per_m2": 0.45, "ionisation_energy_eV": 6.2, "electron_affinity_eV": 0.71, "ionisation_energy_hse06_eV": 7.1, "electron_affinity_hse06_eV": 0.27, "gap_at_face_eV": 5.32, "filled_surface_states_above_valence_top_eV": 0.16, "tensile_surface_stress_averaged_over_directions_N_per_m": 0.9, "outer_atoms_move_out_from_slab_middle_A": {"O": -0.07}}, "measured": ["Measured on CaCO3 (R-3c): surface energy 0.23 J/m² (experimental).", "Measured on CaCO3 (R-3c): surface energy 0.23 J/m² (single crystal, solid-vapour)."], "structure": {"cell": {"a": 3.838, "b": 5.016, "c": 6.528, "alpha": 95.61, "beta": 106.39, "gamma": 90.37}, "sites": [["Ca", "2i", 0.1021, 0.3148, 0.2566], ["C", "2i", 0.4937, 0.198, 0.7489], ["O", "2i", 0.2033, 0.7334, 0.1098], ["O", "2i", 0.3176, 0.3827, 0.6415], ["O", "2i", 0.3809, 0.9534, 0.7098]], "relaxed_in": "r²SCAN", "starting_structure": "a calculated one from the Materials Project", "slab": {"atoms": 60, "thickness_A": 17.5, "surface_cell": {"a": 6.3, "b": 6.57, "gamma": 84.0}}}, "ground_state": {"method": "r²SCAN", "program": "dft", "energy_above_hull_meV_per_atom": 7, "magnetic_order": "none"}, "notes_on_the_results": {"notes": ["The remaining notes are on the crystal's structure and ground state.", "The crystal lies 7 meV per atom above another structure of this formula, a measured one (COD 9000965) in space group R-3c."]}, "run_times": {"this_property": ["The learned potential PET-OMat, first guess at the structure, which DFT may not use (10 atoms): 10 s on 4 vCPUs (AMD EPYC).", "The learned potential PET-OMat, screening and relaxations of candidate slabs, 3 runs (at most 128 atoms): from 1.7 min (1 face) to 5.9 min (13 faces) on 16 vCPUs (Intel Xeon), summing to 9.8 min.", "r²SCAN relaxation in a fixed cell, 8 runs (cell with vacuum): from 14 s (30 atoms, 12 k-points, 6 steps) to 27 s (50 atoms, 12 k-points, 7 steps) on 16 vCPUs (AMD EPYC), summing to 2.6 min.", "r²SCAN single point, 8 runs (cell with vacuum): from 11 s (30 atoms, 16 k-points) to 27 s (60 atoms, 16 k-points) on 16 vCPUs (AMD EPYC), summing to 2.2 min.", "r²SCAN single point, 7 runs: from 7 s (10 atoms, 96 k-points) to 19 s (40 atoms, 4 k-points, cell with vacuum) on 4 vCPUs (AMD EPYC), summing to 94 s.", "r²SCAN single point with band energies, 4 runs (cell with vacuum): from 33 s (40 atoms, 24 k-points, bands at 46 k-points) to 58 s (60 atoms, 16 k-points, bands at 20 k-points) on 16 vCPUs (AMD EPYC), summing to 2.9 min.", "r²SCAN single point with band energies, 2 runs (10 atoms, bands at 1 k-point): 5 s (48 k-points) and 7 s (72 k-points) on 4 vCPUs (AMD EPYC).", "HSE06 single point with band energies (10 atoms, 48 k-points, bands at 3 k-points): 9 s on 16 vCPUs (AMD EPYC).", "HSE06 single point, 4 runs (cell with vacuum): from 22 s (30 atoms, 6 k-points) to 31 s (40 atoms, 4 k-points) on 16 vCPUs (AMD EPYC), summing to 1.9 min.", "Together these used 5.3 vCPU-hours.", "These runs were for 4 cuts of its faces together."]}}